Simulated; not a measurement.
{"formula": "Rb2SrSnBr6", "space_group": "P2_1/c", "property": "electric field gradients and quadrupole couplings", "method": {"name": "r²SCAN+rVV10", "program": "dft", "known_error": "In our tests on 74 crystals, 83 quadrupole couplings of various elements lay typically 10% from the measured ones, and within 25% four times in five, though small ones can be far off."}, "notes": ["The gradients are for atoms at rest. Vzz is the tensor's principal value of largest size. A coupling is the size of eQVzz/h, for the isotope's tabulated quadrupole moment Q (Stone, IAEA, INDC(NDS)-0833, 2021). A site's number counts its element's sites in the structure's order.", "Spin–orbit coupling is left out, which can move the gradients at and beside Sn. In our tests it moved some heavy elements' by next to nothing, and Bi's in Bi₂Se₃ by over half.", "The remaining notes are on the crystal's structure and ground state.", "The gap of a halide in r²SCAN+rVV10 is typically 25 to 35% too narrow, by our tests.", "With spin–orbit coupling a gap in r²SCAN+rVV10 is usually too narrow, so it needn't be nearer the real one than the gap without."], "structure": {"cell": {"a": 7.684, "b": 8.385, "c": 13.642, "beta": 123.67}, "sites": [["Rb", "4e", 0.2861, 0.0887, 0.7512], ["Sr", "2a", 0, 0, 0], ["Sn", "2d", 0.5, 0, 0.5], ["Br", "4e", 0.1411, 0.0282, 0.2533], ["Br", "4e", 0.2367, 0.6889, 0.0543], ["Br", "4e", 0.3766, 0.193, 0.0545]], "relaxed_in": "r²SCAN+rVV10", "starting_structure": "a calculated one from the Alexandria database"}, "values": {"sites": {"Rb": {"Vzz_1e21_V_per_m2": -1.61, "asymmetry": 0.27, "isotope": "87Rb", "quadrupole_coupling_size_MHz": 5.19, "highest_NQR_line_MHz": 2.63}, "Sr": {"Vzz_1e21_V_per_m2": 0.92, "asymmetry": 0.15, "isotope": "87Sr", "quadrupole_coupling_size_MHz": 6.81, "highest_NQR_line_MHz": 1.13}, "Sn": {"Vzz_1e21_V_per_m2": 1.27, "asymmetry": 0.39}, "Br1": {"Vzz_1e21_V_per_m2": 13.4, "asymmetry": 0.29, "Vzz_axis": "towards a neighbouring Sn", "isotope": "79Br", "quadrupole_coupling_size_MHz": 99.8, "highest_NQR_line_MHz": 50.6}, "Br2": {"Vzz_1e21_V_per_m2": 12.9, "asymmetry": 0.03, "Vzz_axis": "towards a neighbouring Sn", "isotope": "79Br", "quadrupole_coupling_size_MHz": 96.5, "highest_NQR_line_MHz": 48.2}, "Br3": {"Vzz_1e21_V_per_m2": 13.6, "asymmetry": 0.1, "Vzz_axis": "towards a neighbouring Sn", "isotope": "79Br", "quadrupole_coupling_size_MHz": 101, "highest_NQR_line_MHz": 50.7}}}, "ground_state": {"method": "r²SCAN+rVV10", "program": "dft", "energy_above_hull_meV_per_atom": 39, "magnetic_order": "none"}, "notes_on_the_results": {"notes": ["By Löwdin's projections, Br1's p orbital along the axis of Vzz holds 1.73 electrons, and the two across it 1.90 each on average; Br2's p orbital along the axis of Vzz holds 1.74 electrons, and the two across it 1.90 each on average; Br3's p orbital along the axis of Vzz holds 1.74 electrons, and the two across it 1.90 each on average. These counts move charge from anions to cations, so they compare only between sites with like neighbours, and to about 0.03 electron. In our tests an imbalance of under 0.2 electron followed the gradient poorly."]}, "run_times": {"this_property": ["r²SCAN+rVV10 single point with electric field gradients (20 atoms, 60 k-points): 10 s on 16 vCPUs (AMD EPYC).", "r²SCAN+rVV10 single point (20 atoms, 60 k-points): 25 s on 16 vCPUs (Intel Xeon).", "Together these used 9.3 vCPU-minutes."]}}